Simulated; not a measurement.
{"material": "VRh₃ on β-Ga₂O₃(100)", "family": "contacts to zinc oxide and gallium oxide", "design": {"semiconductor": "beta-Ga2O3", "face": "(100)", "contact": "VRh3"}, "name": "VRh₃ on β-Ga₂O₃(100)", "semiconductor": "beta-Ga2O3", "semiconductor_face": "(100)", "contact": "VRh3", "contact_structure": "relaxed from COD 1523066", "contact_space_group": "Pm-3m", "spin": "none, so any magnetic order is left out", "terminating_element": null, "segregated_element": null, "method": "Periodic cells of alternating semiconductor and contact, each with two interfaces and its own orientation of the contact, which takes the strain. The learned potential PET-MAD chose each cell's endings and arrangement. The DFT code then relaxed all but the semiconductor's middle in r²SCAN (PAW, 480 eV). A barrier joins r²SCAN's Fermi level to the bulk's HSE06 band edges through the electrostatic potential in that middle. It and the interface energy are means of the cell's two interfaces. The interface energy is against the bulk semiconductor and the strained contact, whose strain energy is the learned potential's, at the chemical potentials given, which are in the middle of any range that is left free, and against the pure element for any added atoms. That with no reservoir has each cell at the potentials that favour it least, of those that the two crystals allow. A relaxation has settled once its forces are under 0.12 eV/Å and the next step promises under 0.03 eV, or once they are under 0.35 eV/Å and two steps have gained under 0.03 eV.", "check_against_measurements": {"summary": "This method failed its comparison with measurements on such contacts. Against published electron barriers of 28 contacts on ZnO and β-Ga₂O₃, it was 0.57 eV off (root mean square), and 0.28 eV too low on average. The difference between two contacts was 0.75 eV off, which is worse than the 0.25 eV of predicting none, as it makes barriers vary with the metal far more than measured ones do. Compounds and interface energies are unchecked. That comparison came before the search was made to favour stoichiometric faces, and a rerun of most of its cases was still worse than predicting none. The calculated gaps of ZnO and β-Ga₂O₃ are only 2.50 and 4.19 eV, against a measured 3.35 (as quoted in Allen's thesis, University of Canterbury, 2008) and 4.88 (as quoted by Mock et al., Physical Review B 96, 245205, 2017), so hole barriers are probably too low. So these values are this method's, and aren't known to be a real contact's.", "properties": {}}, "notes": ["with one cell, the barrier is that of the arrangement found, and another search could give a different one", "every interface is clean and at 0 K; the search lets the outer 3 to 4 Å of each crystal mix, which for a reactive metal can take up most or all of the contact, as that may be only 11 Å thick", "the search is short and can miss the lowest arrangement, and the barriers have no image lowering or band bending", "the k-mesh is shifted to leave out the zone's centre, so states at a band's very edge aren't sampled; a negative barrier means that the Fermi level lies in the band, and its size is rough", "in choosing the cells, any more or less O than a stoichiometric face has was priced at whichever end of the semiconductor's range of chemical potentials favours it least"], "caution": "Some of these results are doubtful; see the notes after them.", "electron_barrier_eV": 0.19, "hole_barrier_eV": 3.99, "hse06_band_gap_eV": 4.19, "interface_energy_J_per_m2": 2.43, "interface_energy_with_no_reservoir_J_per_m2": 2.68, "values_are": "means over the cells", "cells_without_a_result": 0, "barrier_standard_error_eV": 0.27, "barrier_standard_error_is": "from the 0.27 eV by which such a contact's cells usually scatter", "chemical_potentials_against_the_elements_eV": {"Ga": -2.61, "O": -1.74, "V": -0.83, "Rh": -0.28}, "cells": [{"contact_face": "(100)", "contact_strains_percent": [1.8, -2.7], "area_angstrom2": 70.6, "formula": "Ga68O102Rh58V22", "electron_barrier_eV": 0.19, "hole_barrier_eV": 3.99, "interface_energy_J_per_m2": 2.43, "rough_electron_barriers_at_the_semiconductors_upper_and_lower_faces_from_the_field_in_its_middle_eV": [-0.04, 0.43], "k_mesh": [4, 4, 1], "largest_force_eV_per_angstrom": 0.116, "relaxation_settled": true, "thickest_mixed_layer_angstrom": 0.0, "contact_atoms": 80, "contact_atoms_over_3.6_angstrom_from_the_semiconductors": 58, "structure_from_the_learned_potential": {"lattice_angstrom": [[6.077, 5.808, 0.0], [-6.077, 5.808, 0.0], [-2.064, -1.401, 41.508]], "species": ["V", "Rh", "Rh", "V", "Rh", "V", "V", "Rh", "Rh", "V", "Rh", "Rh", "Rh", "Rh", "Rh", "Rh", "Rh", "Rh", "V", "V", "O", "O", "O", "Ga", "O", "O", "O", "O", "Ga", "Ga", "O", "Ga", "Ga", "Ga", "Ga", "Ga", "O", "O", "O", "O", "O", "O", "O", "O", "Ga", "Ga", "Ga", "Ga", "Ga", "Ga", "Ga", "Ga", "O", "O", "O", "O", "O", "O", "O", "O", "O", "O", "O", "O", "O", "O", "O", "O", "Ga", "Ga", "Ga", "Ga", "Ga", "Ga", "Ga", "Ga", "O", "O", "O", "O", "O", "O", "O", "O", "Ga", "Ga", "Ga", "Ga", "Ga", "Ga", "Ga", "Ga", "O", "O", "O", "O", "O", "O", "O", "O", "O", "O", "O", "O", "O", "O", "O", "O", "Ga", "Ga", "Ga", "Ga", "Ga", "Ga", "Ga", "Ga", "O", "O", "O", "O", "O", "O", "O", "O", "Ga", "Ga", "Ga", "Ga", "Ga", "Ga", "Ga", "Ga", "O", "O", "O", "O", "O", "O", "O", "O", "O", "O", "O", "O", "O", "O", "O", "O", "Ga", "Ga", "Ga", "Ga", "Ga", "Ga", "Ga", "Ga", "O", "O", "O", "O", "O", "O", "O", "O", "Ga", "Ga", "Ga", "Ga", "O", "Ga", "O", "Ga", "Ga", "O", "O", "Ga", "O", "O", "O", "O", "O", "O", "Ga", "Ga", "Ga", "Ga", "O", "O", "O", "O", "V", "Rh", "Rh", "Rh", "Rh", "Rh", "V", "V", "V", "V", "Rh", "Rh", "Rh", "Rh", "Rh", "Rh", "Rh", "Rh", "Rh", "Rh", "V", "V", "V", "V", "V", "Rh", "Rh", "Rh", "Rh", "Rh", "Rh", "Rh", "Rh", "Rh", "Rh", "Rh", "Rh", "Rh", "Rh", "Rh", "V", "V", "V", "V", "V", "Rh", "Rh", "Rh", "Rh", "Rh", "Rh", "Rh", "Rh", "Rh", "Rh", "Rh", "Rh", "Rh", "Rh", "Rh"], "cartesian_positions_angstrom": [[-2.642, 4.232, -15.275], [-1.512, 1.84, -15.196], [-0.203, 5.334, -15.161], [2.084, 6.554, -15.198], [3.169, 4.184, -15.148], [-0.48, 11.129, -15.198], [0.858, 2.894, -15.194], [-4.061, 6.288, -15.149], [0.792, 8.94, -15.143], [-1.475, 7.644, -14.938], [2.802, 8.543, -13.481], [-2.147, 5.767, -13.413], [-3.457, 8.162, -13.402], [0.208, 0.917, -13.322], [3.57, 5.998, -13.306], [-0.621, 3.515, -13.314], [0.502, 7.005, -13.297], [-0.96, 9.514, -13.257], [-4.654, 4.639, -13.007], [1.563, 4.635, -12.978], [-4.568, 4.385, -11.095], [1.558, 4.376, -11.071], [-1.514, 9.986, -10.976], [-2.987, 2.858, -10.919], [1.488, 7.469, -10.962], [-1.51, 1.521, -10.98], [1.511, 1.671, -10.951], [-1.51, 4.18, -10.942], [-0.042, 8.652, -10.86], [-2.987, 8.659, -10.873], [-1.515, 7.362, -10.926], [-0.032, 2.85, -10.864], [-1.517, 5.769, -9.998], [-4.56, 5.9, -9.983], [4.562, 5.764, -10.002], [1.523, 5.902, -9.973], [-3.044, 5.834, -8.988], [3.043, 5.833, -8.985], [0.002, 0.022, -8.984], [0.006, 5.834, -8.982], [-3.053, 2.9, -8.975], [3.03, 2.919, -8.943], [0.008, 8.731, -8.936], [0.01, 2.906, -8.942], [-1.529, 2.914, -7.898], [-1.52, 8.725, -7.877], [1.527, 8.734, -7.871], [1.52, 2.924, -7.862], [-3.038, 5.735, -7.026], [-0.002, 5.733, -7.025], [-0.001, 11.542, -7.024], [3.04, 5.739, -7.023], [-1.522, 4.522, -7.022], [4.557, 4.526, -7.006], [-4.554, 4.526, -6.991], [1.521, 4.528, -6.989], [4.555, 7.148, -6.911], [-1.519, 7.144, -6.908], [1.523, 7.147, -6.908], [-4.557, 7.143, -6.905], [-3.035, 5.96, -5.067], [-0.002, 0.152, -5.067], [-0.002, 5.959, -5.068], [3.041, 5.961, -5.065], [-3.038, 8.578, -4.931], [0.0, 2.77, -4.931], [0.0, 8.578, -4.931], [3.038, 8.578, -4.931], [-1.519, 7.369, -4.864], [1.519, 1.561, -4.864], [1.519, 7.369, -4.864], [-1.519, 1.561, -4.864], [-3.038, 4.38, -4.054], [0.0, 10.188, -4.054], [0.0, 4.38, -4.054], [3.038, 4.38, -4.054], [-1.519, 4.423, -3.02], [-4.557, 4.423, -3.02], [1.519, 4.423, -3.02], [4.557, 4.423, -3.02], [-1.519, 7.234, -2.931], [-4.557, 7.234, -2.931], [1.519, 7.234, -2.931], [4.557, 7.234, -2.931], [0.0, 7.276, -1.897], [-3.038, 7.276, -1.897], [3.038, 7.276, -1.897], [0.0, 1.469, -1.897], [-1.519, 4.288, -1.087], [1.519, 10.096, -1.087], [1.519, 4.288, -1.087], [-1.519, 10.096, -1.087], [0.0, 3.079, -1.02], [-3.038, 3.079, -1.02], [3.038, 3.079, -1.02], [0.0, 8.886, -1.02], [0.0, 5.69, -0.913], [-3.038, 5.69, -0.913], [3.038, 5.69, -0.913], [0.0, 11.498, -0.913], [-1.519, 4.504, 0.913], [-4.557, 4.504, 0.913], [1.519, 4.504, 0.913], [4.557, 4.504, 0.913], [-1.519, 7.116, 1.02], [-4.557, 7.116, 1.02], [1.519, 7.116, 1.02], [4.557, 7.116, 1.02], [0.0, 5.907, 1.087], [-3.038, 5.907, 1.087], [3.038, 5.907, 1.087], [0.0, 0.099, 1.087], [-1.519, 2.918, 1.897], [1.519, 8.726, 1.897], [1.519, 2.918, 1.897], [-1.519, 8.726, 1.897], [0.0, 2.961, 2.931], [-3.038, 2.961, 2.931], [3.038, 2.961, 2.931], [0.0, 8.769, 2.931], [0.0, 5.772, 3.02], [-3.038, 5.772, 3.02], [3.038, 5.772, 3.02], [0.0, 11.58, 3.02], [1.519, 5.814, 4.054], [-1.519, 5.814, 4.054], [4.557, 5.814, 4.054], [-4.557, 5.814, 4.054], [0.0, 2.826, 4.864], [3.038, 8.634, 4.864], [-3.038, 8.634, 4.864], [0.0, 8.634, 4.864], [1.519, 1.616, 4.931], [-1.519, 1.616, 4.931], [-1.519, 7.424, 4.931], [1.519, 7.424, 4.931], [1.521, 4.238, 5.077], [-1.521, 4.241, 5.074], [-1.52, 10.045, 5.076], [1.521, 10.051, 5.078], [0.002, 3.048, 6.886], [3.046, 3.035, 6.912], [-3.039, 3.045, 6.899], [-0.008, 8.849, 6.91], [3.033, 5.654, 7.027], [-0.021, 11.444, 7.056], [0.005, 5.666, 7.052], [-3.02, 5.658, 7.081], [-4.557, 4.455, 7.026], [-1.507, 4.452, 7.026], [1.52, 4.446, 7.042], [4.538, 4.429, 7.05], [-0.024, 1.47, 7.846], [3.028, 7.27, 7.863], [-3.004, 7.284, 7.919], [0.012, 7.283, 7.898], [1.496, 1.516, 8.901], [-1.535, 1.514, 8.936], [-1.469, 4.239, 8.98], [1.512, 10.092, 8.977], [-1.48, 7.36, 9.01], [1.527, 4.324, 9.006], [1.532, 7.342, 8.968], [-1.58, 10.102, 9.046], [-3.016, 4.265, 9.924], [-0.015, 10.153, 9.962], [0.022, 4.345, 10.012], [2.997, 4.372, 10.09], [-2.961, 5.885, 10.742], [-4.527, 7.008, 10.758], [-0.044, 0.139, 10.889], [4.558, 7.142, 10.846], [-1.473, 7.021, 10.919], [0.082, 5.941, 10.968], [3.023, 5.996, 11.016], [1.513, 7.205, 10.894], [2.769, 2.781, 11.075], [3.051, 8.588, 11.115], [-0.072, 2.808, 11.13], [0.127, 8.719, 11.156], [-4.295, 6.648, 12.668], [-1.537, 7.58, 12.75], [-3.248, 8.453, 12.98], [-0.002, 3.087, 13.009], [-0.385, 9.144, 13.012], [3.02, 8.751, 13.035], [-1.481, 1.776, 13.146], [1.556, 7.548, 13.241], [3.892, 4.271, 13.288], [-0.956, 4.7, 13.427], [-4.185, 6.188, 14.328], [2.037, 6.018, 14.749], [-2.651, 4.463, 14.8], [0.085, 10.792, 14.944], [1.361, 2.825, 14.958], [-1.298, 7.342, 14.969], [-0.082, 5.088, 14.978], [1.176, 8.429, 14.999], [-1.094, 1.507, 15.029], [3.685, 4.004, 15.101], [3.082, 7.986, 16.569], [-0.605, 3.335, 16.742], [4.283, 5.682, 16.777], [0.629, 1.014, 16.809], [-0.616, 9.11, 16.842], [1.88, 4.524, 16.897], [0.624, 6.832, 16.879], [-3.01, 7.97, 16.928], [-4.249, 4.478, 16.905], [-1.783, 5.664, 16.991], [-1.156, 1.592, 18.78], [3.619, 3.89, 18.739], [-3.626, 6.215, 18.77], [1.239, 8.587, 18.756], [-0.014, 5.076, 18.771], [1.207, 2.755, 18.725], [-0.011, 10.891, 18.728], [-1.153, 7.429, 18.782], [-2.421, 3.829, 18.701], [2.505, 6.317, 18.706], [0.617, 1.014, 20.629], [-0.579, 9.152, 20.652], [-1.811, 5.643, 20.6], [3.056, 7.984, 20.664], [1.858, 4.509, 20.613], [-0.59, 3.334, 20.624], [4.275, 5.672, 20.644], [-3.026, 7.985, 20.628], [-4.237, 4.496, 20.629], [0.634, 6.815, 20.643], [-1.165, 1.586, 22.545], [3.652, 3.898, 22.544], [-3.624, 6.246, 22.56], [1.239, 8.58, 22.551], [0.006, 5.091, 22.552], [1.23, 2.761, 22.527], [0.033, 10.899, 22.531], [-1.205, 7.381, 22.516], [-2.409, 3.93, 22.532], [2.443, 6.236, 22.535], [0.622, 1.008, 24.447], [-0.597, 9.128, 24.352], [-1.805, 5.676, 24.42], [3.072, 7.992, 24.426], [1.847, 4.494, 24.434], [-0.582, 3.346, 24.388], [4.285, 5.653, 24.412], [-3.042, 7.969, 24.397], [-4.22, 4.52, 24.419], [0.62, 6.817, 24.444]]}, "structure_relaxed_in_r2scan": {"lattice_angstrom": [[6.077, 5.808, 0.0], [-6.077, 5.808, 0.0], [-2.15, -1.424, 41.47]], "species": ["V", "Rh", "Rh", "V", "Rh", "V", "V", "Rh", "Rh", "V", "Rh", "Rh", "Rh", "Rh", "Rh", "Rh", "Rh", "Rh", "V", "V", "O", "O", "O", "Ga", "O", "O", "O", "O", "Ga", "Ga", "O", "Ga", "Ga", "Ga", "Ga", "Ga", "O", "O", "O", "O", "O", "O", "O", "O", "Ga", "Ga", "Ga", "Ga", "Ga", "Ga", "Ga", "Ga", "O", "O", "O", "O", "O", "O", "O", "O", "O", "O", "O", "O", "O", "O", "O", "O", "Ga", "Ga", "Ga", "Ga", "Ga", "Ga", "Ga", "Ga", "O", "O", "O", "O", "O", "O", "O", "O", "Ga", "Ga", "Ga", "Ga", "Ga", "Ga", "Ga", "Ga", "O", "O", "O", "O", "O", "O", "O", "O", "O", "O", "O", "O", "O", "O", "O", "O", "Ga", "Ga", "Ga", "Ga", "Ga", "Ga", "Ga", "Ga", "O", "O", "O", "O", "O", "O", "O", "O", "Ga", "Ga", "Ga", "Ga", "Ga", "Ga", "Ga", "Ga", "O", "O", "O", "O", "O", "O", "O", "O", "O", "O", "O", "O", "O", "O", "O", "O", "Ga", "Ga", "Ga", "Ga", "Ga", "Ga", "Ga", "Ga", "O", "O", "O", "O", "O", "O", "O", "O", "Ga", "Ga", "Ga", "Ga", "O", "Ga", "O", "Ga", "Ga", "O", "O", "Ga", "O", "O", "O", "O", "O", "O", "Ga", "Ga", "Ga", "Ga", "O", "O", "O", "O", "V", "Rh", "Rh", "Rh", "Rh", "Rh", "V", "V", "V", "V", "Rh", "Rh", "Rh", "Rh", "Rh", "Rh", "Rh", "Rh", "Rh", "Rh", "V", "V", "V", "V", "V", "Rh", "Rh", "Rh", "Rh", "Rh", "Rh", "Rh", "Rh", "Rh", "Rh", "Rh", "Rh", "Rh", "Rh", "Rh", "V", "V", "V", "V", "V", "Rh", "Rh", "Rh", "Rh", "Rh", "Rh", "Rh", "Rh", "Rh", "Rh", "Rh", "Rh", "Rh", "Rh", "Rh"], "cartesian_positions_angstrom": [[-2.545, 4.284, -15.198], [-1.444, 1.854, -15.172], [-0.134, 5.362, -15.184], [2.178, 6.557, -15.156], [3.229, 4.26, -15.134], [-0.37, 11.156, -15.155], [0.929, 2.925, -15.163], [-3.98, 6.281, -15.13], [0.879, 8.958, -15.154], [-1.415, 7.666, -15.002], [2.842, 8.515, -13.483], [-2.023, 5.874, -13.391], [-3.361, 8.222, -13.43], [0.334, 1.07, -13.342], [3.776, 6.006, -13.299], [-0.596, 3.587, -13.315], [0.554, 7.016, -13.319], [-0.887, 9.457, -13.301], [-4.598, 4.638, -12.973], [1.58, 4.665, -12.951], [-4.608, 4.44, -11.095], [1.582, 4.446, -11.087], [-1.523, 9.964, -10.929], [-3.007, 2.834, -10.936], [1.458, 7.489, -10.912], [-1.571, 1.463, -10.957], [1.469, 1.68, -10.896], [-1.555, 4.158, -10.87], [-0.08, 8.639, -10.866], [-3.009, 8.646, -10.921], [-1.538, 7.325, -10.905], [-0.108, 2.798, -10.904], [-1.534, 5.751, -9.958], [-4.58, 5.914, -9.944], [4.539, 5.728, -9.96], [1.509, 5.919, -9.943], [-3.064, 5.83, -8.941], [3.022, 5.824, -8.935], [-0.017, 0.013, -8.937], [-0.006, 5.825, -8.941], [-3.077, 2.894, -8.945], [3.012, 2.915, -8.938], [-0.011, 8.725, -8.912], [-0.016, 2.899, -8.936], [-1.547, 2.912, -7.902], [-1.545, 8.722, -7.884], [1.506, 8.732, -7.866], [1.499, 2.922, -7.883], [-3.051, 5.726, -7.016], [-0.012, 5.72, -7.015], [-0.014, 11.533, -7.012], [3.025, 5.724, -7.011], [-1.536, 4.51, -6.979], [4.542, 4.512, -6.961], [-4.569, 4.514, -6.942], [1.505, 4.508, -6.949], [4.545, 7.147, -6.876], [-1.53, 7.143, -6.876], [1.51, 7.143, -6.871], [-4.568, 7.146, -6.875], [-3.042, 5.967, -5.034], [-0.007, 0.159, -5.034], [-0.009, 5.965, -5.036], [3.034, 5.967, -5.032], [-3.038, 8.578, -4.931], [0.0, 2.77, -4.931], [0.0, 8.578, -4.931], [3.038, 8.578, -4.931], [-1.519, 7.369, -4.864], [1.519, 1.561, -4.864], [1.519, 7.369, -4.864], [-1.519, 1.561, -4.864], [-3.038, 4.38, -4.054], [0.0, 10.188, -4.054], [0.0, 4.38, -4.054], [3.038, 4.38, -4.054], [-1.519, 4.423, -3.02], [-4.557, 4.423, -3.02], [1.519, 4.423, -3.02], [4.557, 4.423, -3.02], [-1.519, 7.234, -2.931], [-4.557, 7.234, -2.931], [1.519, 7.234, -2.931], [4.557, 7.234, -2.931], [0.0, 7.276, -1.897], [-3.038, 7.276, -1.897], [3.038, 7.276, -1.897], [0.0, 1.469, -1.897], [-1.519, 4.288, -1.087], [1.519, 10.096, -1.087], [1.519, 4.288, -1.087], [-1.519, 10.096, -1.087], [0.0, 3.079, -1.02], [-3.038, 3.079, -1.02], [3.038, 3.079, -1.02], [0.0, 8.886, -1.02], [0.0, 5.69, -0.913], [-3.038, 5.69, -0.913], [3.038, 5.69, -0.913], [0.0, 11.498, -0.913], [-1.519, 4.504, 0.913], [-4.557, 4.504, 0.913], [1.519, 4.504, 0.913], [4.557, 4.504, 0.913], [-1.519, 7.116, 1.02], [-4.557, 7.116, 1.02], [1.519, 7.116, 1.02], [4.557, 7.116, 1.02], [0.0, 5.907, 1.087], [-3.038, 5.907, 1.087], [3.038, 5.907, 1.087], [0.0, 0.099, 1.087], [-1.519, 2.918, 1.897], [1.519, 8.726, 1.897], [1.519, 2.918, 1.897], [-1.519, 8.726, 1.897], [0.0, 2.961, 2.931], [-3.038, 2.961, 2.931], [3.038, 2.961, 2.931], [0.0, 8.769, 2.931], [0.0, 5.772, 3.02], [-3.038, 5.772, 3.02], [3.038, 5.772, 3.02], [0.0, 11.58, 3.02], [1.519, 5.814, 4.054], [-1.519, 5.814, 4.054], [4.557, 5.814, 4.054], [-4.557, 5.814, 4.054], [0.0, 2.826, 4.864], [3.038, 8.634, 4.864], [-3.038, 8.634, 4.864], [0.0, 8.634, 4.864], [1.519, 1.616, 4.931], [-1.519, 1.616, 4.931], [-1.519, 7.424, 4.931], [1.519, 7.424, 4.931], [1.521, 4.234, 5.051], [-1.521, 4.235, 5.048], [-1.52, 10.04, 5.049], [1.522, 10.045, 5.051], [0.0, 3.046, 6.862], [3.046, 3.038, 6.881], [-3.039, 3.037, 6.88], [-0.001, 8.848, 6.882], [3.035, 5.671, 7.001], [-0.019, 11.458, 7.011], [0.01, 5.678, 7.012], [-3.021, 5.664, 7.027], [-4.556, 4.455, 7.028], [-1.504, 4.455, 7.028], [1.524, 4.456, 7.042], [4.54, 4.439, 7.051], [-0.034, 1.469, 7.863], [3.025, 7.271, 7.909], [-3.006, 7.278, 7.911], [0.031, 7.284, 7.916], [1.499, 1.518, 8.875], [-1.53, 1.514, 8.947], [-1.47, 4.251, 8.951], [1.513, 10.101, 8.952], [-1.482, 7.366, 8.967], [1.528, 4.326, 8.973], [1.532, 7.336, 8.99], [-1.572, 10.114, 9.005], [-3.015, 4.272, 9.922], [-0.015, 10.156, 9.954], [0.024, 4.343, 9.996], [3.003, 4.381, 10.066], [-2.958, 5.922, 10.659], [-4.525, 7.034, 10.762], [-0.035, 0.153, 10.84], [4.561, 7.153, 10.919], [-1.469, 7.05, 10.91], [0.065, 5.941, 10.916], [3.036, 5.992, 10.968], [1.51, 7.19, 11.007], [2.782, 2.809, 11.053], [3.063, 8.619, 11.089], [-0.033, 2.81, 11.094], [0.064, 8.706, 11.104], [-4.263, 6.642, 12.639], [-1.562, 7.579, 12.724], [-3.254, 8.49, 12.982], [0.0, 3.092, 12.991], [-0.376, 9.117, 13.016], [2.992, 8.734, 13.04], [-1.491, 1.784, 13.048], [1.58, 7.465, 13.046], [3.941, 4.268, 13.33], [-0.947, 4.704, 13.386], [-4.176, 6.195, 14.3], [2.025, 6.04, 14.673], [-2.645, 4.45, 14.78], [0.09, 10.834, 14.882], [1.342, 2.826, 14.932], [-1.254, 7.3, 14.934], [-0.086, 5.103, 14.933], [1.168, 8.417, 14.989], [-1.113, 1.55, 15.01], [3.67, 4.002, 15.144], [3.097, 7.982, 16.528], [-0.624, 3.347, 16.692], [4.28, 5.688, 16.742], [0.611, 1.018, 16.784], [-0.599, 9.118, 16.768], [1.875, 4.532, 16.872], [0.644, 6.838, 16.844], [-3.011, 7.985, 16.885], [-4.254, 4.481, 16.839], [-1.804, 5.671, 16.964], [-1.153, 1.593, 18.759], [3.612, 3.895, 18.706], [-3.634, 6.218, 18.742], [1.237, 8.594, 18.725], [-0.024, 5.084, 18.739], [1.224, 2.753, 18.701], [-0.004, 10.881, 18.698], [-1.145, 7.432, 18.75], [-2.429, 3.841, 18.667], [2.496, 6.312, 18.687], [0.609, 1.017, 20.596], [-0.568, 9.157, 20.616], [-1.81, 5.645, 20.571], [3.06, 7.99, 20.626], [1.858, 4.509, 20.595], [-0.592, 3.339, 20.589], [4.275, 5.675, 20.615], [-3.021, 7.989, 20.601], [-4.238, 4.499, 20.606], [0.634, 6.816, 20.618], [-1.191, 1.589, 22.527], [3.654, 3.914, 22.519], [-3.627, 6.252, 22.537], [1.23, 8.569, 22.529], [0.024, 5.091, 22.53], [1.232, 2.755, 22.504], [0.034, 10.913, 22.513], [-1.199, 7.383, 22.485], [-2.415, 3.935, 22.505], [2.453, 6.242, 22.513], [0.63, 1.018, 24.442], [-0.599, 9.132, 24.332], [-1.799, 5.677, 24.38], [3.077, 7.987, 24.404], [1.827, 4.502, 24.402], [-0.591, 3.346, 24.366], [4.284, 5.647, 24.402], [-3.035, 7.982, 24.365], [-4.23, 4.512, 24.384], [0.62, 6.833, 24.419]]}}], "notes_on_the_results": {"notes": ["at electron barriers under 0.31 eV the Fermi level is inside r²SCAN's own conduction band, whose electrons may hold the barrier up", "the search could add or remove atoms at the chemical potentials given, as if from a reservoir, and the interface energy includes what that gained; had the two crystals been their only source, with pure elements left over, the same cells would give 2.68 J/m², or less if those elements reacted in turn", "the valence edge is the highest level on the k-mesh, without spin–orbit coupling, so the gap and the hole barrier may be a little over this method's converged values"]}, "run_times": ["structure search with the learned potential PET-MAD (250 atoms): 1,649 s on 16 vCPUs (AMD EPYC).", "r²SCAN relaxation (250 atoms): 555 s on 16 vCPUs (AMD EPYC).", "r²SCAN single point (250 atoms): 785 s on 60 vCPUs (Intel Xeon)."]}